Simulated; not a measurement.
{"formula": "BaCuAsS4", "space_group": "I-4", "property": "Pockels effect", "method": {"name": "r²SCAN perturbation theory for χ⁽²⁾, the Raman tensors and the Born charges, and r²SCAN+rVV10 finite displacements for the vibrations at Γ, in a clamped cell at 0 K and at low optical frequency", "program": "The DFT code, with our own scripts for combining those by Veithen, Gonze and Ghosez's formula", "known_error": "In our tests on three crystals whose gaps in r²SCAN are under 1.5 eV, CdSe's r was 0.9 times the measured one, GaAs's 1.4 times, and CuCl's had the wrong sign."}, "notes": ["r is in Voigt's notation, with x, y and z along a, b and c. Symmetry gives the entries that aren't listed, and all change sign in the inverted crystal.", "Each largest value is over all polarisations of the light and directions of the field. The field's sense, which isn't given, is the one that makes r positive, and its parts' signs follow that.", "A field E changes the refractive index n by −n³rE/2.", "Copper's filled 3d levels lie too high in r²SCAN, which often makes the gap far too narrow, so the electrons' response may be several times too large.", "The remaining notes are on the crystal's structure and ground state.", "r²SCAN+rVV10 puts Cu's and Ag's filled d levels too high, so such a compound's gap is typically 0.6 to 1.1 eV too narrow, and can close."], "structure": {"cell": {"a": 6.86, "c": 7.837}, "sites": [["Ba", "2a", 0, 0, 0], ["Cu", "2b", 0, 0, 0.5], ["As", "2c", 0, 0.5, 0.25], ["S", "8g", 0.1514, 0.2479, 0.3664]], "relaxed_in": "r²SCAN+rVV10", "starting_structure": "a calculated one from the Alexandria database"}, "values": {"largest_r_pm_per_V": 19.4, "largest_n3r_pm_per_V": 305, "largest_n3r_over_the_permittivity_along_the_field_pm_per_V": 27.9, "of_the_largest_r": {"light_polarised": "at θ = 48° from z and φ = 12° from x", "field": "at θ = 71° from z and φ = 24° from x", "electrons_part_pm_per_V": 12.8, "ions_part_pm_per_V": 6.62, "clamped_permittivity_along_the_field": 11.3, "vibrations_that_give_most": [{"frequency_cm-1": 60, "part_pm_per_V": 4.23, "kinetic_energy": "71% on S, 15% on Ba and 11% on Cu"}, {"frequency_cm-1": 287, "part_pm_per_V": 2.46, "kinetic_energy": "68% on S, 19% on As and 13% on Cu"}, {"frequency_cm-1": 381, "part_pm_per_V": -1.0, "kinetic_energy": "72% on S and 27% on As"}]}, "of_the_largest_n3r_over_the_permittivity": {"light_polarised": "at θ = 56° from z and φ = 12° from x", "field": "at θ = 53° from z and φ = 25° from x", "refractive_index": 2.522, "r_pm_per_V": 18.5, "electrons_part_pm_per_V": 12.9, "ions_part_pm_per_V": 5.59, "clamped_permittivity_along_the_field": 10.6, "vibrations_that_give_most": [{"frequency_cm-1": 60, "part_pm_per_V": 3.36, "kinetic_energy": "71% on S, 15% on Ba and 11% on Cu"}, {"frequency_cm-1": 287, "part_pm_per_V": 1.95, "kinetic_energy": "68% on S, 19% on As and 13% on Cu"}]}, "r_pm_per_V": {"r51": 14.9, "r41": 11.0, "r13": 10.4, "r63": 4.81}, "electrons_parts_pm_per_V": {"r51": 10.6, "r41": 5.29, "r13": 9.13, "r63": 4.56}, "ions_parts_pm_per_V": {"r51": 4.28, "r41": 5.66, "r13": 1.27, "r63": 0.25}, "refractive_indices_for_light_polarised": {"across c": 2.586, "along c": 2.401}}, "ground_state": {"method": "r²SCAN+rVV10", "program": "dft", "energy_above_hull_meV_per_atom": 115, "magnetic_order": "none"}, "notes_on_the_results": {"notes": ["The electrons' response keeps r²SCAN's own gap, which is about 1.3 eV on its k-mesh, though a mesh can miss the band edges. The cell is clamped, as above its acoustic resonances, so the part that a piezoelectric strain adds is left out.", "The product n³r is largest for about the same light and field as r."]}, "run_times": {"this_property": ["r²SCAN DFPT Raman tensors and χ⁽²⁾ with their ground state (7 atoms, 4×4×4 k-mesh, further k-points of its own for the field's response): 61 s on 16 vCPUs (Intel Xeon).", "r²SCAN+rVV10 finite-difference Γ-point phonons with their ground state (7 atoms, 5×5×5 k-mesh): 82 s on 16 vCPUs (Intel Xeon).", "r²SCAN DFPT permittivity and Born charges with their ground state (7 atoms, 5×5×5 k-mesh, further k-points of its own for the field's response): 11 s on 16 vCPUs (AMD EPYC).", "Together these used 41 vCPU-minutes."]}}